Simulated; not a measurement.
{"formula": "Li2CaSiS4", "space_group": "I-42m", "property": "orbital make-up of the electronic states", "method": {"name": "r²SCAN, with Löwdin's projections of the states", "program": "our DFT code", "known_error": "In our tests on 61 crystals, our DFT code and VASP agreed within 0.05 eV on a centre and 1 point on a share nine times in ten, but another choice of orbitals often changes a share by 10 to 60% of itself, and typically moves a centre by 0.1 eV, or by 0.3 for an early metal's d and 0.7 for a metal's p."}, "notes": ["Our DFT code projects the states on free atoms' orbitals, made orthogonal by Löwdin's method, and our own script averages over energy, so counts and shares are approximate.", "A shell's centre is the mean energy of the middle 80% of its filled states, over all its element's atoms, and its marks are the means around their 10% and 90% points. Its count includes its share of the bonds, so a formally empty shell has one too.", "Energies are from the valence-band top, and states are counted down to −17 eV. A shell may have gaps between its marks, so its centre is a mean and needn't be a level. Weight in a distant band can pull a mark far out, and the centre too.", "The shares of the highest filled and the lowest empty state are means over any states that are degenerate with them. Those within 0.3 eV can differ, since a flatter band nearby can outweigh that state.", "The empty d shell of Ca is projected on for the shares, and not for the counts.", "The d shell of Ca is wide enough to take in part of the neighbours' states, so its weight in the filled states can be too high.", "The remaining notes are on the crystal's structure and ground state.", "The gap in r²SCAN is typically 20 to 30% too narrow, by our tests."], "caution": "Some of these results are doubtful; see the notes after them.", "values": {"filled_shells": {"Si 3p": {"electrons_per_atom": 2.2, "centre_eV": null, "lower_mark_eV": null, "upper_mark_eV": -2.9}, "S 3p": {"electrons_per_atom": 5.0, "centre_eV": -2.22, "lower_mark_eV": -4.8, "upper_mark_eV": -0.8}}, "shares_within_0.3_eV_of_the_valence_band_top_percent": {"S 3p": 98, "the rest": 2}, "shares_within_0.3_eV_of_the_conduction_band_bottom_percent": {"Ca 3d": 43, "S 3p": 17, "the rest": 40}, "shares_of_the_highest_filled_state_percent": {"S 3p": 99, "the rest": 1}, "shares_of_the_lowest_empty_state_percent": {"Ca 3d": 44, "S 3p": 16, "the rest": 41}}, "structure": {"cell": {"a": 6.43, "c": 7.482}, "sites": [["Li", "4d", 0, 0.5, 0.25], ["Ca", "2a", 0, 0, 0], ["Si", "2b", 0, 0, 0.5], ["S", "8i", 0.1927, 0.1927, 0.339]], "relaxed_in": "r²SCAN", "starting_structure": "a calculated one, made by putting other elements into a structure from the Materials Project or the Crystallography Open Database and relaxing it with the learned potential PET-OMat"}, "ground_state": {"method": "r²SCAN", "program": "our DFT code", "energy_above_hull_meV_per_atom": 9, "magnetic_order": "none"}, "notes_on_the_results": {"notes": ["Part of Si 3p lies far down, among the s bands, which pull its lower mark down to −12.3 eV, and can pull its centre too, which comes out at −6.85 eV, so neither is given as a value.", "The rest of the states lies in shells that aren't named, such as most elements' outer s, or in no orbital, as between the atoms. At the conduction-band bottom it is so large that the named shells are a poor description. Most metals' empty p shells aren't projected on, so their neighbours' counts and shares take in part of that weight."]}, "run_times": {"this_property": ["Our DFT code, r²SCAN single point with density of states, 2 runs (8 atoms, 6×6×6 k-mesh, 12×12×12 k-mesh for the density of states): 11 to 18 s each on 16 vCPUs (Intel Xeon).", "Of these, the runs added for the analysis of the shells (methods run: r²SCAN) used 2.9 vCPU-minutes.", "Of these, the runs added for the analysis of the band edges (methods run: r²SCAN) used 4.8 vCPU-minutes.", "A calculation may also rest on runs that weren't added for it."]}}